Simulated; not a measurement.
{"formula": "InGa7O12", "space_group": "P-1", "property": "pair of antisites", "of": {"defect": "Ga and In on each other's sites", "charge": 0}, "method": {"name": "r²SCAN supercell, relaxed in a fixed cell", "program": "dft", "known_error": "It wasn't checked against measurement; in seven tests a larger cell changed it by up to 0.34 eV, and may change it by more where the two atoms aren't neighbours or leave their sites."}, "notes": ["Two nearby atoms of unlike elements, from among Ga and In, were exchanged in a supercell of 120 atoms that repeats every 9.9 Å, and all atoms were relaxed in the fixed cell.", "Only the neutral defect was calculated, though in a crystal with a gap a charged one may cost less.", "An element's sites are numbered in the order in which the structure lists them.", "The remaining notes are on the crystal's structure and ground state.", "The gap in r²SCAN is typically 20 to 30% too narrow, by our tests."], "values": {"energy_to_exchange_two_nearby_atoms_eV": 0.19}, "structure": {"cell": {"a": 7.648, "b": 7.747, "c": 8.508, "alpha": 72.23, "beta": 75.52, "gamma": 67.08}, "sites": [["In", "2i", 0.0227, 0.2895, 0.2882], ["Ga", "2i", 0.0923, 0.0959, 0.7071], ["Ga", "2i", 0.1645, 0.6662, 0.0469], ["Ga", "2i", 0.2274, 0.4593, 0.4589], ["Ga", "2i", 0.2801, 0.0402, 0.0355], ["Ga", "2i", 0.3498, 0.8414, 0.4509], ["Ga", "2i", 0.4175, 0.4071, 0.7948], ["Ga", "2i", 0.4774, 0.2107, 0.2099], ["O", "2i", 0.0352, 0.3173, 0.536], ["O", "2i", 0.0561, 0.2724, 0.0384], ["O", "2i", 0.1259, 0.8711, 0.1334], ["O", "2i", 0.1369, 0.8988, 0.6093], ["O", "2i", 0.2163, 0.4606, 0.6877], ["O", "2i", 0.2259, 0.4456, 0.2201], ["O", "2i", 0.3023, 0.0197, 0.8104], ["O", "2i", 0.3021, 0.0537, 0.2687], ["O", "2i", 0.3708, 0.6182, 0.8786], ["O", "2i", 0.3724, 0.6361, 0.3702], ["O", "2i", 0.4452, 0.2248, 0.4411], ["O", "2i", 0.4649, 0.1912, 0.973]], "relaxed_in": "r²SCAN", "starting_structure": "an ordered model of a disordered alloy, made by putting other elements into a structure from the Materials Project or the Crystallography Open Database and relaxing it with the learned potential PET-OMat"}, "ground_state": {"method": "r²SCAN", "program": "dft", "energy_above_hull_meV_per_atom": 7, "magnetic_order": "none"}, "notes_on_the_results": {"notes": ["The cheapest pair is Ga4–In (3.11 Å), whose exchange takes 0.19 eV.", "The mean distance to the atoms that were nearest to each site goes from 2.00 to 2.15 Å with In on Ga4's site (6 O) and from 2.16 to 2.02 Å with Ga on In's site (6 O, which end at 1.94 to 2.10 Å). The only distance that shortens by 0.4 Å or more, to under 3.6 Å, is O–O, from 3.35 to 2.94 Å.", "The crystal's gap in r²SCAN is 2.79 eV, and the swap leaves no level deep in it, and no free electrons or holes.", "A learned potential (PET-OMat) gave DFT its first guesses, and found no other low minimum by pushing the atoms around this pair, leaving aside any in which it goes back. Also relaxed: Ga7–In (3.22 Å), 0.02 eV higher; Ga3–In (3.11 Å), 0.03 eV higher; Ga3–In (3.19 Å), 0.10 eV higher; Ga5–In (3.43 Å), 0.62 eV higher; Ga6–In (3.37 Å), 0.66 eV higher; Ga5–In (3.50 Å), 0.66 eV higher; Ga2–In (3.37 Å), 0.67 eV higher; Ga2–In (3.41 Å), 0.69 eV higher; Ga1–In (3.41 Å), 0.70 eV higher; Ga1–In (3.51 Å), 0.71 eV higher."]}, "run_times": {"this_property": ["The learned potential PET-OMat, relaxations of a supercell with an antisite pair (120 atoms, 11 defect positions): 1.7 min on 16 vCPUs (AMD EPYC).", "r²SCAN relaxation in a fixed cell, 12 runs (120 atoms, 6 k-points): from 44 s to 61 s (both of those: 4 steps) on 16 vCPUs, summing to 10 min.", "r²SCAN single point, 28 runs: from 8 s (40 atoms, 36 k-points) to 91 s (120 atoms, 6 k-points, spin-polarised) on 16 vCPUs (AMD EPYC), summing to 30 min.", "Together these used 11 vCPU-hours.", "Its runs, timed or not, include those on the perfect crystal."]}}